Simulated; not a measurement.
{"formula": "Na2Sn3Br8", "space_group": "C2/m", "property": "relaxed structure and formation energy", "method": {"name": "r²SCAN+rVV10", "program": "dft"}, "notes": ["The values with spin–orbit coupling rest on a further run, with no atom moved. All the others leave it out.", "The hull is built from a list of measured and predicted phases of these elements, in the same method. Most of those were relaxed by a learned potential and then loosely by DFT, which in a few left the potential's cell as it was.", "A label such as Sn1 counts that element's sites, in the structure's order.", "The formation energy is relative to bcc Na, grey Sn and solid Br₂.", "Our list of phases has no other structure of this formula, so none was compared.", "The gap of a halide in r²SCAN+rVV10 is typically 25 to 35% too narrow, by our tests."], "caution": "Some of these results are doubtful; see the notes after them.", "structure": {"cell": {"a": 13.538, "b": 8.486, "c": 7.361, "beta": 91.32}, "sites": [["Na", "4i", 0.2761, 0, 0.982], ["Sn", "2a", 0, 0, 0], ["Sn", "4h", 0, 0.2513, 0.5], ["Br", "4i", 0.1375, 0, 0.3186], ["Br", "4i", 0.3813, 0, 0.6419], ["Br", "8j", 0.131, 0.2382, 0.8318]], "relaxed_in": "r²SCAN+rVV10", "before_relaxation": {"source": "a calculated one from the Alexandria database", "space_group": "C2/m", "cell": {"a": 14.522, "b": 8.638, "c": 7.594, "beta": 98.95}, "sites": [["Na", "4i", 0.2831, 0, 0.9214], ["Sn", "2a", 0, 0, 0], ["Sn", "4h", 0, 0.2522, 0.5], ["Br", "4i", 0.1195, 0, 0.3601], ["Br", "4i", 0.3847, 0, 0.6171], ["Br", "8j", 0.1256, 0.2352, 0.8598]]}}, "values": {"formation_energy_eV_per_atom": -1.078, "energy_above_hull_meV_per_atom": 52, "cohesive_energy_eV_per_atom": 2.96, "band_gap_eV": 2.67, "gap_is_direct": true, "least_direct_gap_eV": 2.67, "density_g_per_cm3": 4.09, "volume_Å3_per_atom": 32.52, "magnetic_order": "none", "formation_energy_with_spin_orbit_eV_per_atom": -1.069, "band_gap_with_spin_orbit_eV": 2.6, "least_direct_gap_with_spin_orbit_eV": 2.6, "dimensions_of_bonding": 3, "is_polar": false, "nearest_neighbours_Å": {"Sn–Br": 2.86, "Na–Br": 2.88}, "neighbours": {"Na": "6 Br at 2.88 to 3.14 Å [NaBr₆ octahedron, angles 84 to 101°]", "Sn1": "6 Br (2 at 2.96 and 4 at 2.98 Å) [SnBr₆ octahedron, angles 86 to 94°]", "Sn2": "6 Br (2 at 2.86, 2 at 2.99 and 2 at 3.15 Å) [SnBr₆ octahedron, angles 85 to 95°]", "Br1": "3 Sn (1 at 2.96 and 2 at 3.15 Å) and 1 Na at 3.14 Å", "Br2": "2 Sn at 2.86 Å and 1 Na at 2.91 Å", "Br3": "2 Na at 2.88 and 3.01 Å and 2 Sn at 2.98 and 2.99 Å"}, "shortest_distances_of_other_pairs_Å": {"Na–Sn": 3.74}, "lowest_mixture_of_other_formulas": [{"formula": "SnBr2", "space_group": "Pnma", "share_of_atoms": 0.692, "formation_energy_eV_per_atom": -0.832, "structure_is_from": "the Materials Project"}, {"formula": "NaBr", "space_group": "Fm-3m", "share_of_atoms": 0.308, "formation_energy_eV_per_atom": -1.8, "structure_is_from": "the Materials Project"}], "energy_above_that_mixture_meV_per_atom": 52}, "notes_on_the_results": {"notes": ["DFT reaches this structure both by itself and after a learned potential has taken the relaxation's first steps. No distortion of lower symmetry was looked for, except any that an order of spins or orbitals brings, so the crystal may be unstable against one.", "The crystal's relaxation moved far from the starting structure.", "Through its 6 Br, Na shares a face with 1 Sn, edges with 2 Na, and corners with 10 Sn. Through its 6 Br, Sn1 shares faces with 2 Na, edges with 4 Sn, and corners with 4 Na. Through its 6 Br, Sn2 shares edges with 4 Sn, and corners with 8 Na.", "No moments survive from a start with parallel spins.", "The band gap is direct, at the zone-boundary point k = (1, 0, 0). The valence bands are as high at a point near k = (1, 0.2, 0), to within 0.01 eV. Here k is in the reciprocal axes of the conventional cell."], "on_the_method": {"known_error": "On compounds with a large volume per atom in our tests, it missed measured formation enthalpies by 0.06 eV per atom and volumes by 1.7% on average. Its competing phases and elements may have used any of our builds. Put on one zero, their energies agreed within 0.13 meV per atom in nine of ten, but about one magnetic run in fifty ended in another state."}}, "run_times": {"relaxation_and_ground_state": ["The learned potential PET-MAD, first guess at the structure, which DFT may not use (13 atoms): 19 s on 4 vCPUs (AMD EPYC).", "r²SCAN+rVV10 single point, 3 runs (13 atoms): from 9 s (18 k-points) to 21 s (24 k-points, spin-polarised) on 4 vCPUs (Intel Xeon), summing to 50 s.", "r²SCAN+rVV10 single point (13 atoms, 90 k-points): 6 s on 16 vCPUs (Intel Xeon).", "r²SCAN+rVV10 relaxation, 3 runs (13 atoms): from 6 s (18 k-points, 2 steps) to 16 s (24 k-points, 7 steps) on 16 vCPUs (Intel Xeon), summing to 31 s.", "r²SCAN+rVV10 single point with band energies, 2 runs (13 atoms, 24 k-points): 9 s (bands at 36 k-points) and 11 s (bands at 66 k-points) on 16 vCPUs (Intel Xeon).", "r²SCAN+rVV10+SOC single point with band energies (13 atoms, 18 k-points, bands at 11 k-points): 12 s on 16 vCPUs (Intel Xeon).", "Together these used 23 vCPU-minutes."]}}